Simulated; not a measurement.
{"material": "amorphous SiO₂/largely crystalline HfO₂ with an oxide layer of 75% Ca and 25% Li", "family": "dipole layers between amorphous silica and largely crystalline hafnia", "design": {"dopant": "Ca", "codopant": "Li", "share": 25}, "added_cations_1e14_per_cm2": {"Ca": 5.44, "Li": 1.81}, "method": "Learned potentials made this structure. NEP89 quenched the two films, and PET-MAD relaxed them, and then, with every mass set to 25 u, melted the middle of the stack at 5000 K, held it at 3200 K for 4.5 ps, cooled it to 1400 K in 9 ps and then to 100 K, and relaxed it. r²SCAN at 500 eV (PAW, Γ point, dipole correction) then relaxed it for up to 12 steps, towards 0.12 eV/Å. Atoms tagged 0 stayed where the potentials put them, and those tagged 2 moved as one body. The undoped stacks' and crystalline oxides' values were calculated beforehand in the DFT code, with the same PAW files. A threshold shift is the vacuum step of a blank, which is the same stack with a layer of HfO₂, less this stack's.", "check_against_measurements": "This method missed its check: for six elements, differences between mean shifts were 0.32 V off, where 0.25 was allowed and predicting no change gives 0.44. That supports a large change's direction, and not its size. The other quantities are unchecked. No measured shift was compared for Ca. No measured shift was compared for Li.", "limits": "There is no silicon channel, gate metal or fixed charge, and the layer was put at the interface by hand. The potentials have no explicit long-range electrostatics. PET-MAD's energies favour large dipoles more than r²SCAN's do, so it probably exaggerates differences between layers. The slab's free faces can set its gap. The melt's height is fixed by an assumed volume for each oxide, which the added thickness mostly repeats.", "note": "This is one small glass. Its step scatters from glass to glass by 0.6 to 1.2 V, depending on the layer, so only the mean of many is a prediction. A state's shares are as the DFT code divides it among the atoms, and another division would give other shares.", "zero_of_the_shifts": "The blank only adds HfO₂ to HfO₂, which should shift nothing, yet its vacuum step lies 0.26 ± 0.05 V from that of the stack with no layer, for an unknown cause. So the zero of these shifts is unsure by about that much, and those from the blank were mostly more negative than the measured ones.", "threshold_shift_of_all_cells_V": {"mean": -0.834, "standard_error": 0.082, "cells": 124, "mean_from_the_stack_with_no_layer": -0.563}, "r2SCAN": {"vacuum_step_hafnia_less_silica_eV": 0.412, "slab_gap_eV": 3.718, "highest_filled_state_shares": {"O": 0.94, "Si": 0.01, "Hf": 0.02, "Ca": 0.02, "Li": 0.01}, "lowest_empty_state_shares": {"O": 0.69, "Si": 0.23, "Hf": 0.0, "Ca": 0.04, "Li": 0.03}, "threshold_shift_V": -1.873, "largest_force_left_eV_per_angstrom": 0.11, "dopants": {"Ca": {"effective_coordination_number": 4.49, "oxygen_bond_angstrom": 2.325, "share_of_its_oxygens_on_Si": 0.52, "share_of_its_oxygens_on_Hf": 0.61}, "Li": {"effective_coordination_number": 2.83, "oxygen_bond_angstrom": 1.892, "share_of_its_oxygens_on_Si": 0.83, "share_of_its_oxygens_on_Hf": 0.17}}, "Si_O_Si_bridges": 43, "oxygens_on_one_Si": 10, "O_O_bonds": 0}, "structure_from_the_learned_potentials": {"cell_angstrom": [10.5, 10.5, 28.0], "elements": "O Si O O O O O O O O O O O Si Si Si O O Si Si O O O O Si Si O Si Si O Si O Si O O O O Si O Si Si O O O Si O O O O O Si O O O O O O O Si O Si O Si O O Si Si Si Si O O O Hf O O Hf Hf O O O O O O O O O O O O Hf O O O Hf O Hf O O O O O O Hf O Hf O O Hf Hf Hf O O Hf O O O Hf Hf O O O O Hf O Hf Hf O Hf O Hf O Hf O O Hf Hf O O O Hf O O O Hf Ca Ca Li O Ca O O Ca O O Ca O Ca Li O", "tags": "011001110001000011001101111100011001001110000010100101100001111000110011111211222221112122211112112122211122112122221122112121221122211222111212111111111111111", "positions_angstrom": [[9.02, 7.674, 5.944], [1.851, 6.705, 14.803], [6.203, 9.809, 12.906], [6.569, 7.898, 8.554], [5.704, 0.952, 7.596], [3.412, 8.835, 12.348], [7.03, 6.628, 12.653], [2.516, 1.898, 9.384], [7.184, 9.766, 6.006], [5.627, 4.313, 5.378], [6.888, 3.154, 7.263], [1.312, 3.574, 11.22], [9.786, 10.264, 5.904], [10.114, 6.482, 6.282], [3.222, 9.884, 6.224], [6.782, 3.162, 5.635], [1.879, 6.919, 13.111], [4.512, 6.411, 12.684], [4.653, 4.762, 6.644], [9.652, 3.538, 5.919], [5.691, 6.114, 10.278], [0.766, 6.091, 10.331], [3.261, 10.345, 7.776], [5.872, 2.823, 9.62], [5.884, 5.876, 11.869], [2.239, 6.127, 9.589], [2.109, 9.948, 10.163], [3.164, 7.25, 12.221], [9.175, 4.836, 8.541], [6.327, 1.685, 5.144], [5.993, 0.391, 6.072], [7.112, 9.99, 10.269], [3.169, 10.16, 11.43], [0.166, 2.249, 5.777], [3.303, 5.57, 6.22], [9.965, 5.084, 12.479], [5.41, 5.811, 7.61], [2.508, 6.942, 6.636], [4.613, 10.415, 10.734], [5.488, 2.956, 11.183], [7.764, 8.788, 9.343], [2.224, 7.022, 8.229], [3.272, 8.268, 6.144], [9.987, 6.098, 7.874], [8.67, 9.215, 6.435], [1.891, 0.118, 5.603], [8.741, 7.918, 10.282], [4.352, 3.371, 7.48], [6.128, 1.633, 11.883], [10.084, 5.055, 5.472], [0.534, 0.724, 6.307], [9.635, 4.231, 9.948], [1.067, 7.062, 5.925], [2.746, 0.879, 12.376], [6.041, 4.238, 12.036], [8.748, 9.251, 8.056], [8.274, 3.358, 5.063], [9.363, 3.619, 7.502], [5.638, 2.512, 8.069], [3.884, 3.155, 11.246], [6.081, 10.487, 11.463], [3.105, 6.946, 10.643], [0.155, 4.712, 11.106], [4.597, 10.316, 5.504], [0.81, 0.624, 7.936], [6.348, 6.304, 8.81], [2.594, 3.235, 10.278], [2.005, 0.898, 13.891], [2.168, 0.381, 8.826], [7.698, 5.417, 8.805], [5.434, 8.876, 17.046], [2.706, 4.6, 9.34], [0.253, 7.338, 17.674], [9.05, 6.242, 17.223], [7.2, 0.804, 18.705], [1.978, 0.722, 22.504], [1.943, 10.162, 18.785], [1.945, 3.286, 17.306], [3.728, 7.121, 22.936], [3.727, 9.928, 22.877], [7.226, 9.93, 22.884], [7.229, 1.871, 22.935], [3.728, 4.678, 22.882], [3.64, 0.812, 18.528], [7.354, 3.48, 19.292], [6.686, 6.79, 15.658], [8.968, 4.725, 20.928], [2.186, 6.304, 17.678], [8.977, 7.446, 21.121], [8.977, 0.724, 22.507], [5.476, 9.973, 20.923], [1.55, 0.824, 16.974], [4.955, 6.363, 17.922], [5.456, 10.253, 18.562], [0.174, 8.713, 19.255], [1.978, 5.973, 22.509], [7.313, 2.561, 15.158], [7.177, 8.813, 19.173], [8.967, 9.974, 20.923], [0.567, 7.464, 15.464], [7.226, 4.681, 22.89], [5.477, 4.725, 20.928], [5.479, 0.723, 22.508], [1.424, 2.374, 14.245], [5.64, 4.756, 18.846], [3.702, 8.808, 19.185], [3.728, 1.869, 22.934], [0.229, 3.309, 21.409], [0.194, 2.146, 17.724], [1.939, 4.667, 18.794], [1.976, 4.72, 20.926], [9.185, 3.502, 17.173], [3.73, 8.559, 21.406], [1.979, 2.194, 21.117], [5.478, 7.446, 21.123], [1.975, 9.969, 20.921], [3.664, 7.721, 17.341], [8.962, 4.853, 18.761], [0.226, 9.928, 22.874], [0.229, 7.121, 22.934], [0.18, 0.759, 19.171], [0.232, 3.466, 19.302], [0.228, 8.558, 21.405], [9.168, 0.909, 17.048], [7.228, 3.314, 21.412], [8.888, 10.114, 18.758], [7.229, 7.122, 22.937], [3.729, 3.31, 21.408], [0.205, 5.917, 19.1], [7.35, 2.275, 17.129], [0.23, 1.87, 22.934], [8.977, 5.975, 22.512], [5.48, 2.196, 21.123], [7.281, 6.041, 18.956], [7.287, 7.41, 17.442], [5.479, 5.974, 22.512], [8.978, 2.198, 21.12], [0.227, 4.679, 22.88], [5.482, 1.135, 16.826], [3.45, 1.839, 16.594], [3.776, 3.892, 19.266], [1.978, 7.443, 21.119], [4.263, 3.094, 15.233], [7.228, 8.563, 21.409], [0.157, 9.814, 15.793], [5.514, 8.06, 14.309], [2.721, 3.737, 14.479], [3.3, 0.615, 14.929], [10.363, 3.921, 14.551], [3.331, 7.319, 15.294], [1.831, 8.816, 17.303], [5.621, 1.307, 14.403], [6.095, 3.862, 17.168], [0.878, 10.277, 13.867], [9.101, 7.206, 12.378], [1.639, 5.131, 14.926], [6.038, 4.558, 15.139], [10.226, 7.54, 9.25], [9.0, 8.733, 17.233]]}, "structure_after_r2SCAN": {"cell_angstrom": [10.5, 10.5, 28.0], "elements": "O Si O O O O O O O O O O O Si Si Si O O Si Si O O O O Si Si O Si Si O Si O Si O O O O Si O Si Si O O O Si O O O O O Si O O O O O O O Si O Si O Si O O Si Si Si Si O O O Hf O O Hf Hf O O O O O O O O O O O O Hf O O O Hf O Hf O O O O O O Hf O Hf O O Hf Hf Hf O O Hf O O O Hf Hf O O O O Hf O Hf Hf O Hf O Hf O Hf O O Hf Hf O O O Hf O O O Hf Ca Ca Li O Ca O O Ca O O Ca O Ca Li O", "tags": "011001110001000011001101111100011001001110000010100101100001111000110011111211222221112122211112112122211122112122221122112121221122211222111212111111111111111", "positions_angstrom": [[9.02, 7.674, 5.944], [1.89, 6.406, 14.539], [6.2, 9.68, 12.77], [6.569, 7.898, 8.554], [5.704, 0.952, 7.596], [3.407, 8.736, 12.271], [7.138, 6.604, 12.497], [2.542, 1.874, 9.389], [7.184, 9.766, 6.006], [5.627, 4.313, 5.378], [6.888, 3.154, 7.263], [1.324, 3.555, 11.21], [9.786, 10.264, 5.904], [10.114, 6.482, 6.282], [3.222, 9.884, 6.224], [6.782, 3.162, 5.635], [1.929, 6.67, 12.873], [4.606, 6.341, 12.61], [4.653, 4.762, 6.644], [9.652, 3.538, 5.919], [5.685, 6.018, 10.24], [0.795, 6.074, 10.322], [3.261, 10.345, 7.776], [5.897, 2.824, 9.606], [5.971, 5.815, 11.813], [2.254, 6.087, 9.561], [2.089, 9.874, 10.097], [3.253, 7.143, 12.124], [9.175, 4.836, 8.541], [6.327, 1.685, 5.144], [5.993, 0.391, 6.072], [7.15, 10.008, 10.189], [3.182, 10.045, 11.336], [0.166, 2.249, 5.777], [3.303, 5.57, 6.22], [9.951, 5.041, 12.464], [5.41, 5.811, 7.61], [2.508, 6.942, 6.636], [4.618, 10.278, 10.613], [5.499, 2.921, 11.166], [7.792, 8.763, 9.338], [2.224, 7.022, 8.229], [3.272, 8.268, 6.144], [9.987, 6.098, 7.874], [8.67, 9.215, 6.435], [1.891, 0.118, 5.603], [8.767, 7.9, 10.277], [4.352, 3.371, 7.48], [6.07, 1.542, 11.801], [10.084, 5.055, 5.472], [0.534, 0.724, 6.307], [9.66, 4.226, 9.93], [1.067, 7.062, 5.925], [2.783, 0.814, 12.226], [6.112, 4.17, 12.029], [8.748, 9.251, 8.056], [8.274, 3.358, 5.063], [9.363, 3.619, 7.502], [5.638, 2.512, 8.069], [3.906, 3.184, 11.216], [6.072, 10.404, 11.357], [3.215, 6.875, 10.54], [0.17, 4.699, 11.104], [4.597, 10.316, 5.504], [0.81, 0.624, 7.936], [6.348, 6.304, 8.81], [2.6, 3.223, 10.267], [2.013, 0.658, 13.719], [2.168, 0.381, 8.826], [7.698, 5.417, 8.805], [5.484, 8.552, 16.654], [2.676, 4.552, 9.279], [0.342, 6.96, 17.362], [9.15, 5.839, 16.875], [7.302, 0.409, 18.373], [2.091, 0.304, 22.156], [2.034, 9.777, 18.471], [2.016, 2.924, 16.977], [3.84, 6.703, 22.588], [3.84, 9.51, 22.528], [7.339, 9.512, 22.536], [7.342, 1.453, 22.586], [3.84, 4.261, 22.533], [3.735, 0.432, 18.247], [7.473, 3.066, 18.919], [6.784, 6.439, 15.352], [9.08, 4.307, 20.58], [2.305, 5.93, 17.386], [9.089, 7.028, 20.772], [9.09, 0.306, 22.158], [5.589, 9.555, 20.574], [1.661, 0.441, 16.698], [5.122, 6.031, 17.602], [5.553, 9.877, 18.234], [0.271, 8.317, 18.921], [2.091, 5.555, 22.16], [7.396, 2.235, 14.855], [7.254, 8.417, 18.81], [9.079, 9.556, 20.574], [0.582, 7.168, 15.143], [7.338, 4.263, 22.542], [5.589, 4.307, 20.579], [5.592, 0.306, 22.16], [1.346, 2.059, 14.19], [5.749, 4.388, 18.509], [3.815, 8.421, 18.85], [3.84, 1.451, 22.586], [0.341, 2.892, 21.06], [0.285, 1.75, 17.392], [2.036, 4.281, 18.468], [2.088, 4.303, 20.578], [9.321, 3.137, 16.791], [3.842, 8.141, 21.057], [2.091, 1.776, 20.768], [5.59, 7.028, 20.775], [2.088, 9.552, 20.573], [3.758, 7.345, 17.061], [9.074, 4.451, 18.424], [0.338, 9.51, 22.526], [0.341, 6.703, 22.586], [0.262, 0.365, 18.845], [0.326, 3.069, 18.955], [0.341, 8.14, 21.056], [9.258, 0.528, 16.725], [7.34, 2.896, 21.063], [8.977, 9.724, 18.429], [7.342, 6.704, 22.588], [3.841, 2.892, 21.06], [0.303, 5.523, 18.759], [7.443, 1.915, 16.821], [0.342, 1.452, 22.585], [9.089, 5.557, 22.163], [5.593, 1.778, 20.774], [7.413, 5.642, 18.659], [7.393, 6.998, 17.145], [5.591, 5.556, 22.164], [9.09, 1.78, 20.772], [0.339, 4.261, 22.531], [5.569, 0.826, 16.554], [3.513, 1.516, 16.363], [3.89, 3.5, 18.882], [2.09, 7.026, 20.77], [4.291, 2.797, 14.985], [7.34, 8.145, 21.06], [0.258, 9.465, 15.506], [5.591, 7.909, 14.251], [2.68, 3.416, 14.332], [3.335, 0.323, 14.696], [10.277, 3.691, 14.512], [3.362, 7.02, 15.021], [1.917, 8.434, 16.988], [5.634, 1.036, 14.197], [6.239, 3.544, 16.827], [0.96, 9.969, 13.561], [9.213, 7.19, 12.449], [1.656, 4.844, 14.69], [6.083, 4.241, 14.826], [10.275, 7.531, 9.309], [9.1, 8.343, 16.908]]}, "run_times": ["melt and quench of 2 cells with the learned potential PET-MAD, 64 runs (159 atoms): 1,928 to 5,851 s each on 4 vCPUs (AMD EPYC, Intel Xeon).", "r²SCAN relaxation, 124 runs (159 atoms): 124 to 1,254 s each on 16 vCPUs (AMD EPYC, Intel Xeon).", "HSE06 single point, 4 runs (159 atoms): 362 to 1,818 s each on 16 vCPUs (AMD EPYC, Intel Xeon)."]}